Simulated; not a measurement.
{"defect": "a vacancy of O", "place": "5.2 Å into the amorphous Al₂O₃ from interface 2, the lower As-terminated (001) face of In₀.₅Ga₀.₅As under Al₂O₃", "stack": "Al₂O₃ on As-terminated In₀.₅Ga₀.₅As(001)", "series": ["the O vacancy in a stack of Al₂O₃ on As-terminated In₀.₅Ga₀.₅As(001), by its depth at interface 2, the lower As-terminated (001) face of In₀.₅Ga₀.₅As under Al₂O₃"], "model": "The clean cell has 247 atoms and is 11.8 × 11.7 Å in the plane. It repeats 20 Å of In₀.₅Ga₀.₅As and 12 Å of amorphous Al₂O₃, with no vacuum. The cell is a periodic stack of 20 Å of In₀.₅Ga₀.₅As(001), at its own r²SCAN lattice in the plane, and 12 Å of amorphous Al₂O₃, of about 3.2 g/cm³. The alloy is ordered, with In and Ga in alternate planes that are normal to the interface. The channel's two faces have 13 As–Al and 4 As–H bonds, and 4 As–As between their own atoms. The film has just enough oxygen to close every shell. The learned potentials NEP89 and PET-MAD melted the film and cooled it over about 110 ps, with restraints that kept the faces' chosen bonds, the layers and a small dipole, and kept it from crystallising. It was chosen from several such quenches for a clean gap and a weak field in the channel, in r²SCAN. r²SCAN made and undid 12 defects in it, to let it settle, and relaxed its atoms and its period. A real interface has many local structures, and this is only one model. Its faces' As was allowed to bond to the film's metal but not to O, which sets a large dipole. Seven As atoms there are threefold. In HSE06 the film's bands, and probably its defects' levels with them, lie 1.7 eV lower against the channel than on a cation-terminated (001) face, and the barrier for electrons is 1.1 eV in place of 2.8. Measured barriers are nearer the latter.", "method": "Plane-wave PAW DFT in our DFT code, with waves that fade out about a cutoff of 510 eV and end at 561, the one k-point (¼, ¼, ¼) and 0.01 eV of Gaussian smearing. The meta-GGA r²SCAN and the screened hybrid HSE06 each relaxed all the atoms, at a fixed lattice. The learned potential PET-MAD, which knows no charge, relaxed 58 starts near this site and proposed 22 forms. Rough neutral single points, and then the relaxed states' orbitals, suggested which charges could be stable with the Fermi level between about -1.6 and 1.7 eV on HSE06's scale below. No charge past ±4 was tried, nor past ±2 in a cell that differs from the clean one only by an O atom or an added H. r²SCAN relaxed the likeliest forms, and some that were built by rule, with the charge +2, +1, 0, −1 or −2. In each charge that it held, it also relaxed any new form among the lowest two that another learned potential found from those forms and 32 or more distortions. That search had two rounds, whose starts and forms are counted together, repeats included. The second had more and other distortions, and handed up to twice as many forms to r²SCAN. HSE06 relaxed the lowest of them and further starts, with the charge 0. Each charge's lowest state was then solved again, in every functional, with a free spin and a search for lower electronic states. A charge counts only if it stays at the defect. Its periodic images are removed by this study's own solution of Komsa and Pasquarello's model, with a Gaussian charge and a fitted dipole between layers of calculated permittivity, lined up at the far atoms. As a check, HSE06 relaxed each state again in a cell of twice the area, without that search. A layer's band edges are calculated apart, in the same functional on a k-mesh, and lined up by the potential at its inner atoms. They are the bulk material's, and lack a thin layer's confinement, though a monolayer's are those of the lone sheet. A crystal's have r²SCAN's shift from spin–orbit coupling, which nothing else has, and a glass's lie in the tails of its bands. No energy has vibrations or temperature.", "known_errors": "Against 10 measured levels of dangling bonds at Si and SiC under SiO₂, HSE06 was 0.58 eV off on average (28% of the gap). That failed our check, as it did no better between like cases than predicting no change. On Si its +1/0 levels were on average 0.31 eV too low (28%), and its 0/−1 levels 0.13 eV too high (12%). On SiC those of a C adatom over a second-layer C, which may not be the measured centre, were 2.01 eV too high (62%). Against 46 measured levels of main-group defects in bulk crystals, placed in the middle of such stacks' channels, HSE06 gave a value for 43, and was 0.13 eV off on average (7% of the gap). That missed our marks, but beat predicting no change between like cases. Against 24 measured levels of transition metals placed likewise, HSE06 was 0.18 eV off on average (13% of the gap). That passed our check. Against 9 measured levels in insulators, which are less surely assigned, HSE06 gave a value for 7, and was 0.54 eV off on average (8% of the insulator's calculated gap), mostly too low. That missed our marks, but beat predicting no change between like cases. Against 36 measured valence offsets at insulators, HSE06 was 0.73 eV off on average (36% of their size), mostly too low. That missed our marks, but beat predicting no change between like cases. HSE06's isotropic hyperfine couplings were a median of 22% from 9 measured ones. That missed our marks, but beat predicting no change between like cases. This stack's HSE06 barrier for holes from In₀.₅Ga₀.₅As into amorphous Al₂O₃, as a mean over its interfaces, is 1.17 eV (44%) over one laboratory's measurement. This stack's HSE06 barrier for electrons from the valence edge of In₀.₅Ga₀.₅As into amorphous Al₂O₃, as a mean over its interfaces, is 1.76 eV (52%) under the median of 2 laboratories' measurements. A 4×4 k-mesh moved r²SCAN's formation energies of seven defects by up to 0.03 eV (about 1%) in a stack on Si that is 12 Å wide, and a Si vacancy's by 0.18 eV (about 5%) in one of 11 Å. The search for forms had one round unless the method says two, and it can miss a lower one, above all in a glass. After one round, a harder search put some charge over 0.1 eV lower in r²SCAN in 18 of 70 random defects, by 0.55 eV on average (19% of those formation energies) and up to 1.3. After two, a third round did so in 8 of 50 others, by 0.47 eV on average (23% of those formation energies) and up to 1.0. A state with fewer than two unpaired electrons had our DFT code's light search for lower electronic states, and its standard one lowered none of 180 such states. In 139 defects, VASP's r²SCAN levels on the same structures differed by 0.02 eV on average (0.8% of the first layer's HSE06 gap).", "notes": ["No vacancy was annealed. An ionic glass can close up around an ionised one, so charge +2 may reach lower forms, which would raise its levels. In two bulk cells of amorphous IGZO, anneals gained 0.5 to 0.9 eV, though much of that may have been the glass's own ageing.", "Other charges were tried only in r²SCAN, which gave none that HSE06 took up. This cell can't show a shallow level.", "The defect may have further levels in its own layer's wider gap, since a charge whose orbital lies in the bands of In₀.₅Ga₀.₅As can't be kept on it here."], "conventions": "Edges, levels and orbitals count from each functional's own valence edge of In₀.₅Ga₀.₅As, where that layer comes nearest to the defect. A formation energy has the Fermi level there, and exchanges atoms with O₂ molecules. Atoms keep their numbers in the clean stack. The near atoms' places count from the defect's centre, with z across the layers. Each is at its periodic image nearest that, so a bond may cross the cell's edge. An IAO charge is an atom's charge in our DFT code's intrinsic atomic orbitals.", "the_site_in_the_clean_stack_in_HSE06": {"atoms": [{"atom": "O141", "bonds_angstrom": ["Al 1.788", "Al 1.792", "Al 1.826"], "bond_angles_degrees": [106.5, 122.2, 131.3], "iao_charge": -0.89}], "distances_between_its_neighbours_angstrom": [2.87, 3.16, 3.3]}, "band_edges_eV": {"HSE06": {"In₀.₅Ga₀.₅As": {"valence": 0.0, "conduction": 0.52}, "amorphous Al₂O₃": {"valence": -3.79, "conduction": 1.65}}, "HISS": {"In₀.₅Ga₀.₅As": {"valence": 0.0, "conduction": 0.84}, "amorphous Al₂O₃": {"valence": -4.38, "conduction": 2.13}}, "TASK": {"In₀.₅Ga₀.₅As": {"valence": 0.0, "conduction": 0.83}, "amorphous Al₂O₃": {"valence": -3.51, "conduction": 2.61}}, "r²SCAN": {"In₀.₅Ga₀.₅As": {"valence": 0.0, "conduction": 0.19}, "amorphous Al₂O₃": {"valence": -3.15, "conduction": 1.22}}, "G₀W₀ from HSE06, in the bulk crystal, on HSE06's scale, with no like correction to the defect's levels": {"known_error": "G₀W₀'s edges aren't shown to be better than the hybrids'. It has no vertex terms or vibrations, its gap of Si is 1.41 eV, or 26% over the 1.12 measured at room temperature, and a start from r²SCAN made seven crystals' gaps 6 to 15% narrower.", "In₀.₅Ga₀.₅As": {"valence": -0.53, "conduction": 0.14}}}, "lowest held charges as the Fermi level rises through the gap of In₀.₅Ga₀.₅As": {"HSE06": ["0"], "HISS": ["0"], "TASK": ["0"], "r²SCAN": ["0"]}, "charge_states": [{"charge": "0", "formation_energy_eV": {"HSE06": 6.09, "HISS": 6.53, "r²SCAN": 6.44}, "in_HSE06": {"net_spin_moment_mu_B": 0, "atoms": [{"atom": "Al138", "bonds_angstrom": {"O126": 1.765, "O204": 1.793, "O125": 1.888, "Al178": 2.529}, "bond_angles_degrees": [95.7, 100.9, 102.5, 107.1, 121.7, 126.3], "iao_charge": 0.89, "iao_charge_in_the_clean_stack": 1.37}, {"atom": "Al178", "bonds_angstrom": {"O195": 1.819, "O242": 1.836, "O137": 1.838, "Al138": 2.529}, "bond_angles_degrees": [81.1, 102.1, 111.3, 112.9, 114.8, 133.0], "iao_charge": 0.96, "iao_charge_in_the_clean_stack": 1.37}, {"atom": "Al129", "bonds_angstrom": {"O237": 1.687, "O133": 1.762, "O221": 1.773, "O206": 1.815}, "bond_angles_degrees": [92.4, 93.3, 100.4, 115.6, 115.9, 125.8], "iao_charge": 1.36, "iao_charge_in_the_clean_stack": 1.38}], "distances_across_the_defect_angstrom": {"Al138–Al178": 2.53, "Al138–Al129": 3.89, "Al178–Al129": 4.17}, "new_bonds_angstrom": {"Al129–O206": 1.82, "Al138–Al178": 2.53, "O167–Al173": 2.25}, "largest_move_of_a_host_atom_angstrom": {"within 5 Å": 0.9, "beyond": 0.22}, "localised_orbitals": [{"eV": -1.82, "spin": "both", "filling": 1.0, "share_on_the_near_atoms": 0.52, "largest_shares": {"Al138": 0.18, "Al178": 0.16, "O137": 0.05}}], "included_correction_for_periodic_images_eV": 0.0, "near_atoms_angstrom": {"Al138": [1.42, -0.7, -0.15], "Al178": [0.45, 1.61, -0.53], "O204": [0.88, -2.22, -0.91], "O126": [1.6, -1.37, 1.48], "Al129": [-2.33, -1.22, 0.75], "O242": [0.26, 2.57, 1.02], "O195": [-0.94, 2.21, -1.53], "O237": [-2.77, 0.4, 0.66], "O137": [2.11, 1.87, -1.28], "O221": [-2.0, -2.29, -0.63], "O154": [1.12, -0.3, -2.89], "O125": [3.16, -0.53, -0.87], "O133": [-1.67, -1.76, 2.29], "O163": [-1.31, 0.98, 2.96], "Al152": [0.07, 2.08, 2.73], "Al142": [1.6, -0.65, 3.07], "Al213": [1.02, -2.09, -2.75], "O206": [-3.94, -1.99, 1.05]}}, "change of HSE06's formation energy in a cell of twice the area, eV": 0.06, "higher_forms_without_the_electronic_search": {"r²SCAN": [{"eV_higher": 0.55, "net_spin_moment_mu_B": 0}, {"eV_higher": 0.7, "net_spin_moment_mu_B": 0, "new_bonds_angstrom": {"Al129–Al138": 2.73, "Al178–O202": 1.89, "O206–Al234": 2.12}}]}}], "to_add_to_HSE06's_formation_energies_eV": {"with O from amorphous Al₂O₃ that is in equilibrium with the element Al": -5.0}, "charges_tried_and_not_held": {"r²SCAN": {"+2": "the charge or a change of bonds went elsewhere in the stack", "+1": "the charge or a change of bonds went elsewhere in the stack", "−1": "an electron lay in the stack's own empty states, wholly or in part", "−2": "the charge or a change of bonds went elsewhere in the stack"}}, "agreement_of_the_functionals": {"formation_energies_of_one_sign": "1 of 1"}, "run_times": ["r²SCAN relaxation in our DFT code, 15 runs (246 to 247 atoms): 162 to 996 s each on 16 vCPUs (AMD EPYC, AMD EPYC 9755, Intel Xeon).", "search of the defect's forms with the learned potential PET-MAD, 2 runs (246 atoms): 324 to 358 s each on 16 vCPUs (Intel Xeon).", "r²SCAN single point with a search for lower states in our DFT code, 2 runs (246 to 247 atoms): 108 to 302 s each on 32 vCPUs (AMD EPYC, Intel Xeon).", "r²SCAN rough single points on the proposed forms in our DFT code, 4 runs (246 atoms): 164 to 739 s each on 16 vCPUs (AMD EPYC 9755, Intel Xeon).", "relaxations with a learned potential, and not DFT, 2 runs (246 atoms): 14 to 15 s each on one shared H100.", "HSE06 relaxation in our DFT code, 2 runs (246 to 247 atoms): 280 to 411 s each on 32 vCPUs (AMD EPYC, Intel Xeon).", "HSE06 single point with a search for lower states in our DFT code (247 atoms): 54 s on one H200.", "HSE06 single point with a search for lower states in our DFT code (246 atoms): 54 s on one H100.", "HISS single point with a search for lower states in our DFT code (246 atoms): 72 s on one H100.", "HISS single point with a search for lower states in our DFT code (247 atoms): 81 s on one H200.", "TASK single point with a search for lower states in our DFT code (246 atoms): 21 s on one H100.", "TASK single point with a search for lower states in our DFT code (247 atoms): 102 s on 32 vCPUs (AMD EPYC).", "r²SCAN relaxation in our DFT code (247 atoms): 16 s on one H100.", "HSE06 relaxation in our DFT code (494 atoms): 60 s on one H200.", "HSE06 relaxation in our DFT code (493 atoms): 70 s on one H100."]}